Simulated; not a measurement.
{"formula": "Ag3(AsF6)F2", "space_group": "C222", "property": "electric field gradients and quadrupole couplings", "method": {"name": "r²SCAN+rVV10", "program": "dft", "known_error": "In our tests on 74 crystals, 83 quadrupole couplings of various elements lay typically 10% from the measured ones, and within 25% four times in five, though small ones can be far off."}, "notes": ["The gradients are for atoms at rest. Vzz is the tensor's principal value of largest size. A coupling is the size of eQVzz/h, for the isotope's tabulated quadrupole moment Q (Stone, IAEA, INDC(NDS)-0833, 2021). A site's number counts its element's sites in the structure's order.", "The remaining notes are on the crystal's structure and ground state.", "r²SCAN+rVV10 puts Cu's and Ag's filled d levels too high, so such a compound's gap is typically 1 to 2 eV too narrow, and can close."], "caution": "The crystal's structure or ground state is in some doubt; see the notes after the results.", "structure": {"cell": {"a": 5.599, "b": 7.609, "c": 8.836}, "sites": [["Ag", "2a", 0, 0, 0], ["Ag", "4k", 0.25, 0.25, 0.7956], ["As", "2d", 0, 0, 0.5], ["F", "4g", 0, 0.2781, 0], ["F", "4h", 0, 0.2266, 0.5], ["F", "8l", 0.2197, -0.0043, 0.6409]], "relaxed_in": "r²SCAN+rVV10", "starting_structure": "a calculated one from the Alexandria database"}, "values": {"sites": {"Ag1": {"Vzz_1e21_V_per_m2": -14.3, "asymmetry": 0.39}, "Ag2": {"Vzz_1e21_V_per_m2": -5.63, "asymmetry": 0.71}, "As": {"Vzz_1e21_V_per_m2": -3.54, "asymmetry": 0.22, "Vzz_axis": "along b (towards a neighbouring F)", "isotope": "75As", "quadrupole_coupling_size_MHz": 26.6, "highest_NQR_line_MHz": 13.4}, "F1": {"Vzz_1e21_V_per_m2": -9.41, "asymmetry": 0.12}, "F2": {"Vzz_1e21_V_per_m2": 19.8, "asymmetry": 0.18}, "F3": {"Vzz_1e21_V_per_m2": 18.8, "asymmetry": 0.15}}}, "ground_state": {"method": "r²SCAN+rVV10", "program": "dft", "energy_above_hull_meV_per_atom": 116, "magnetic_order": "none"}, "notes_on_the_results": {"notes": ["By Löwdin's projections, As's p orbital along the axis of Vzz holds 0.57 electrons, and the two across it 0.57 each on average. These counts move charge from anions to cations, so they compare only between sites with like neighbours, and to about 0.03 electron. In our tests an imbalance of under 0.2 electron followed the gradient poorly.", "The remaining notes are on the crystal's structure and ground state.", "The crystal's relaxation moved far from the starting structure.", "The crystal's strongest bonds, judged by their lengths, formed layers before its relaxation, and now form a three-dimensional network."]}, "run_times": {"this_property": ["r²SCAN+rVV10 single point with electric field gradients (12 atoms, 240 k-points): 26 s on 4 vCPUs (AMD EPYC).", "r²SCAN+rVV10 single point (12 atoms, 240 k-points): 28 s on 4 vCPUs (AMD EPYC).", "Together these used 3.6 vCPU-minutes."]}}